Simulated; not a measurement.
{"formula": "HfZr3Bi2As2", "space_group": "P3m1", "property": "orbital make-up of the electronic states", "method": {"name": "r²SCAN, with Löwdin's projections of the states", "program": "our DFT code", "known_error": "In our tests on 61 crystals, our DFT code and VASP agreed within 0.05 eV on a centre and 1 point on a share nine times in ten, but another choice of orbitals often changes a share by 10 to 60% of itself, and typically moves a centre by 0.1 eV, or by 0.3 for an early metal's d and 0.7 for a metal's p."}, "notes": ["Our DFT code projects the states on free atoms' orbitals, made orthogonal by Löwdin's method, and our own script averages over energy, so counts and shares are approximate.", "A shell's centre is the mean energy of the middle 80% of its filled states, over all its element's atoms, and its marks are the means around their 10% and 90% points. Its count includes its share of the bonds, so a formally empty shell has one too.", "Energies are from the Fermi level, and states are counted down to −17 eV. A shell may have gaps between its marks, so its centre is a mean and needn't be a level. Weight in a distant band can pull a mark far out, and the centre too.", "Densities of states are of both spins, and are converged to about 5%, except beside narrow peaks and in dips. Those at the Fermi level are averaged over about 0.1 eV, so beside a steep edge they take in its tail.", "The rest of the states lies in shells that aren't named, such as most elements' outer s, or in no orbital, as between the atoms. Most metals' empty p shells aren't projected on, so their neighbours' counts and shares take in part of that weight.", "These states are calculated without spin–orbit coupling, which would split Bi 6p and Hf 5d."], "structure": {"cell": {"a": 3.958, "c": 13.533}, "sites": [["Hf", "1a", 0, 0, 0], ["Zr", "1a", 0, 0, 0.2918], ["Zr", "1b", "1/3", "2/3", 0.4997], ["Zr", "1b", "1/3", "2/3", 0.7943], ["Bi", "1a", 0, 0, 0.6472], ["Bi", "1b", "1/3", "2/3", 0.1444], ["As", "1c", "2/3", "1/3", 0.3958], ["As", "1c", "2/3", "1/3", 0.8995]], "relaxed_in": "r²SCAN", "starting_structure": "a calculated one from the Open Quantum Materials Database"}, "values": {"filled_shells": {"Hf 5d": {"electrons_per_atom": 3.1, "centre_eV": -2.82, "lower_mark_eV": null, "upper_mark_eV": -0.5}, "Zr 4d": {"electrons_per_atom": 3.1, "centre_eV": -2.55, "lower_mark_eV": null, "upper_mark_eV": -0.5}, "Bi 6s": {"electrons_per_atom": 1.6, "centre_eV": -11.26, "lower_mark_eV": -11.9, "upper_mark_eV": -9.8}, "Bi 6p": {"electrons_per_atom": 3.6, "centre_eV": -2.86, "lower_mark_eV": -4.9, "upper_mark_eV": -1.2}, "As 4s": {"electrons_per_atom": 1.5, "centre_eV": -12.0, "lower_mark_eV": -12.6, "upper_mark_eV": -10.8}, "As 4p": {"electrons_per_atom": 3.7, "centre_eV": -4.14, "lower_mark_eV": -5.5, "upper_mark_eV": -2.8}}, "states_at_the_fermi_level_per_eV_per_atom": 0.27, "mean_states_per_eV_per_atom_in_ranges_from_the_fermi_level": {"−1.5 to 0 eV": 0.47, "−0.3 to 0 eV": 0.3, "0 to 0.3 eV": 0.24, "0 to 1.5 eV": 0.5}, "shares_at_the_fermi_level_percent": {"Zr 4d": 69, "Hf 5d": 21, "Bi 6p": 4, "As 4p": 2, "the rest": 4}, "states_at_the_fermi_level_per_eV_per_atom_of_its_element": {"Hf 5d": 0.44, "Zr 4d": 0.49, "Bi 6s": 0.005, "Bi 6p": 0.039, "As 4s": 0.001, "As 4p": 0.021}}, "ground_state": {"method": "r²SCAN", "program": "our DFT code", "energy_above_hull_meV_per_atom": 0, "magnetic_order": "none"}, "notes_on_the_results": {"notes": ["Part of Hf 5d lies far down, among the s bands, which pull its lower mark down to −8.3 eV, so that isn't given as a value.", "Part of Zr 4d lies far down, among the s bands, which pull its lower mark down to −7.1 eV, so that isn't given as a value.", "Within 1.5 eV of the Fermi level the density of states, per eV and atom and averaged over about 0.1 eV, is highest (1.06) at the upper end of that range. Within 1.5 eV of the Fermi level it is lowest (0.23) at +0.15 eV."]}, "run_times": {"this_property": ["Our DFT code, r²SCAN single point with density of states (8 atoms, 300 k-points, 1,805-point k-mesh for the density of states): 23 s on 16 vCPUs (AMD EPYC)."]}}